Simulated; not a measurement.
{"formula": "YAgZn11", "space_group": "C2/m", "property": "relaxed structure and formation energy", "method": {"name": "r²SCAN", "program": "dft", "known_error": "On alloys and other crystals with few anions or none in our tests, it missed measured formation enthalpies by 0.05 eV per atom and volumes by 1.5% on average. Its competing phases and elements may have used any of our builds. Put on one zero, their energies agreed within 0.13 meV per atom in nine of ten, but about one magnetic run in fifty ended in another state."}, "notes": ["A learned potential took the relaxation's first steps, and DFT finished it. No distortion of lower symmetry was looked for, except any that an order of spins or orbitals brings, so the crystal may be unstable against one.", "The hull is built from a list of measured and predicted phases of these elements, in the same method. Most of those were relaxed by a learned potential and then loosely by DFT, which in a few left the potential's cell as it was.", "In our tests the cohesive energies of 22 transition metals missed by 0.4 eV per atom on average, and a compound carries its elements' errors in proportion.", "The states at the Fermi level are averaged over about 0.1 eV.", "A label such as Zn1 counts that element's sites, in the structure's order.", "The formation energy is relative to hcp Y (ferromagnetic in r²SCAN, unlike the real metal; the moments lower that metal by about 40 meV per Y atom), fcc Ag and hcp Zn.", "Our list of phases has no other structure of this formula, so none was compared."], "values": {"formation_energy_eV_per_atom": -0.192, "energy_above_hull_meV_per_atom": 28, "cohesive_energy_eV_per_atom": 1.98, "band_gap_eV": 0.0, "states_at_fermi_level_per_eV_per_atom": 0.24, "unenhanced_sommerfeld_coefficient_mJ_per_K2_per_mol_of_atoms": 0.58, "density_g_per_cm3": 7.56, "volume_Å3_per_atom": 15.48, "magnetic_order": "none", "dimensions_of_bonding": 3, "is_polar": false, "nearest_neighbours_Å": {"Zn–Zn": 2.54, "Ag–Zn": 2.57, "Y–Zn": 3.14}, "neighbours": {"Y": "18 Zn at 3.14 to 3.38 Å and 2 Ag at 3.38 Å", "Ag": "10 Zn (2 at 2.57, 4 at 2.61 and 4 at 2.75 Å) and 2 Y at 3.38 Å [icosahedron]", "Zn1": "2 Ag at 2.57 Å, 8 Zn (4 at 2.58 and 4 at 2.73 Å) and 2 Y at 3.38 Å [icosahedron]", "Zn2": "10 Zn at 2.54 to 2.72 Å and 2 Y at 3.38 Å [icosahedron]", "Zn3": "9 Zn at 2.54 to 2.90 Å, 1 Ag at 2.61 Å and 2 Y at 3.19 and 3.23 Å [distorted icosahedron]", "Zn4": "12 Zn at 2.56 to 3.20 Å, 1 Ag at 2.75 Å and 1 Y at 3.14 Å"}, "lowest_mixture_of_other_formulas": [{"formula": "Y2Zn17", "space_group": "R-3m", "share_of_atoms": 0.585, "formation_energy_eV_per_atom": -0.283, "structure_is_from": "the Materials Project"}, {"formula": "AgZn2", "space_group": "Fd-3m", "share_of_atoms": 0.231, "formation_energy_eV_per_atom": -0.048, "structure_is_by_analogy": true}, {"formula": "YZn11", "space_group": "I4_1/amd", "share_of_atoms": 0.185, "formation_energy_eV_per_atom": -0.232, "structure_is_by_analogy": true}], "energy_above_that_mixture_meV_per_atom": 28}, "structure": {"cell": {"a": 5.15, "b": 12.5, "c": 6.753, "beta": 112.22}, "sites": [["Y", "2a", 0, 0, 0], ["Ag", "2c", 0, 0, 0.5], ["Zn", "2d", 0, 0.5, 0.5], ["Zn", "4e", 0.25, 0.25, 0], ["Zn", "8j", 0.1015, 0.3901, 0.2149], ["Zn", "8j", 0.1814, 0.1788, 0.3525]], "relaxed_in": "r²SCAN", "before_relaxation": {"source": "a calculated one from the Alexandria database", "space_group": "C2/m", "cell": {"a": 5.317, "b": 12.581, "c": 6.821, "beta": 112.62}, "sites": [["Y", "2a", 0, 0, 0], ["Ag", "2c", 0, 0, 0.5], ["Zn", "2d", 0, 0.5, 0.5], ["Zn", "4e", 0.25, 0.25, 0], ["Zn", "8j", 0.1011, 0.3903, 0.2139], ["Zn", "8j", 0.1819, 0.1786, 0.3516]]}}, "notes_on_the_results": {"notes": ["No lower state came from starting with parallel spins."]}, "run_times": {"relaxation_and_ground_state": ["The learned potential PET-MAD, first guess at the structure, which DFT may not use (13 atoms): 18 s on 4 vCPUs (AMD EPYC).", "r²SCAN single point, 2 runs (13 atoms): 18 s (192 k-points, light settings) and 22 s (48 k-points, spin-polarised) on 4 vCPUs (AMD EPYC).", "r²SCAN single point, 3 runs (13 atoms): from 10 s (192 k-points, spin-polarised, light settings) to 16 s (450 k-points) on 16 vCPUs (AMD EPYC), summing to 37 s.", "r²SCAN relaxation, 2 runs (13 atoms): 14 s (240 k-points, 5 steps) and 22 s (450 k-points, 4 steps) on 16 vCPUs (AMD EPYC).", "r²SCAN single point with band energies (13 atoms, 240 k-points, bands at 338 k-points): 19 s on 16 vCPUs (AMD EPYC).", "Together these used 28 vCPU-minutes."]}}